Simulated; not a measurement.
{"formula": "In2GeTe", "space_group": "I-42d", "property": "orbital make-up of the electronic states", "method": {"name": "r²SCAN+rVV10, with Löwdin's projections of the states", "program": "our DFT code", "known_error": "In our tests on 61 crystals, our DFT code and VASP agreed within 0.05 eV on a centre and 1 point on a share nine times in ten, but another choice of orbitals often changes a share by 10 to 60% of itself, and typically moves a centre by 0.1 eV, or by 0.3 for an early metal's d and 0.7 for a metal's p."}, "notes": ["Our DFT code projects the states on free atoms' orbitals, made orthogonal by Löwdin's method, and our own script averages over energy, so counts and shares are approximate.", "A shell's centre is the mean energy of the middle 80% of its filled states, over all its element's atoms, and its marks are the means around their 10% and 90% points. Its count includes its share of the bonds, so a formally empty shell has one too.", "Energies are from the valence-band top, and states are counted down to −17 eV. A shell may have gaps between its marks, so its centre is a mean and needn't be a level. Weight in a distant band can pull a mark far out, and the centre too.", "The shares of the highest filled and the lowest empty state are means over any states that are degenerate with them. Those within 0.3 eV can differ, since a flatter band nearby can outweigh that state.", "The rest of the states lies in shells that aren't named, such as most elements' outer s, or in no orbital, as between the atoms.", "These states are calculated without spin–orbit coupling, which would split In 5p and Te 5p, and could mix or swap the make-up of the band edges.", "The remaining notes are on the crystal's structure and ground state.", "The ground state's two gaps alone don't show whether spin–orbit coupling has inverted the bands.", "With spin–orbit coupling a gap in r²SCAN+rVV10 is usually too narrow, unless the bands are inverted, so it needn't be nearer the real one than the gap without."], "caution": "Some of these results are doubtful; see the notes after them.", "structure": {"cell": {"a": 6.358, "c": 12.748}, "sites": [["In", "8d", 0.206, 0.25, 0.125], ["Ge", "4a", 0, 0, 0], ["Te", "4b", 0, 0, 0.5]], "relaxed_in": "r²SCAN+rVV10", "starting_structure": "a calculated one from the Alexandria database"}, "values": {"filled_shells": {"In 5s": {"electrons_per_atom": 1.1, "centre_eV": -5.57, "lower_mark_eV": -9.7, "upper_mark_eV": -2.3}, "In 5p": {"electrons_per_atom": 1.7, "centre_eV": null, "lower_mark_eV": null, "upper_mark_eV": -0.8}, "Ge 4s": {"electrons_per_atom": 1.3, "centre_eV": -8.33, "lower_mark_eV": -9.7, "upper_mark_eV": -4.2}, "Ge 4p": {"electrons_per_atom": 3.0, "centre_eV": -2.24, "lower_mark_eV": -5.6, "upper_mark_eV": -0.6}, "Te 5s": {"electrons_per_atom": 1.7, "centre_eV": -11.43, "lower_mark_eV": -12.1, "upper_mark_eV": -8.7}, "Te 5p": {"electrons_per_atom": 4.3, "centre_eV": -2.91, "lower_mark_eV": -5.4, "upper_mark_eV": -1.1}}, "shares_within_0.3_eV_of_the_valence_band_top_percent": {"Ge 4p": 45, "Te 5p": 33, "In 5p": 18, "In 5s": 3, "the rest": 2}, "shares_within_0.3_eV_of_the_conduction_band_bottom_percent": {"In 5s": 51, "Ge 4s": 20, "Te 5s": 11, "In 5p": 6, "Te 5p": 6, "Ge 4p": 5, "the rest": 1}, "shares_of_the_highest_filled_state_percent": {"Ge 4p": 44, "Te 5p": 39, "In 5p": 12, "In 5s": 3, "the rest": 2}, "shares_of_the_lowest_empty_state_percent": {"In 5s": 58, "Ge 4s": 23, "Te 5s": 13, "In 5p": 5, "the rest": 1}}, "ground_state": {"method": "r²SCAN+rVV10", "program": "our DFT code", "energy_above_hull_meV_per_atom": 6, "magnetic_order": "none"}, "notes_on_the_results": {"notes": ["Part of In 5p lies far down, among the s bands, which pull its lower mark down to −10.1 eV, and can pull its centre too, which comes out at −3.62 eV, so neither is given as a value.", "At the conduction-band bottom the band is so light that few k-points lie near it, so the shares within 0.3 eV of it may be off by 10 points.", "The remaining notes are on the crystal's structure and ground state.", "In r²SCAN+rVV10, a gap as narrow as this crystal's is often half the real one, or less."]}, "run_times": {"this_property": ["Our DFT code, r²SCAN+rVV10 single point with density of states (8 atoms, 5×5×5 k-mesh, 10×10×10 k-mesh for the density of states): 29 s on 16 vCPUs (Intel Xeon)."]}}